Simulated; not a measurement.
{"formula": "C12H14Br2I4N2Pb", "space_group": "P2_1/c", "property": "effective masses", "method": {"name": "r²SCAN+rVV10 without spin–orbit coupling or phonons, as the bare bands' conductivity masses, averaged over each edge's carriers at 300 K", "program": "The DFT code and BoltzTraP2 26.3.1", "known_error": "Without spin–orbit coupling, masses in compounds of Tl, Pb, Bi, Po or At can be far off, and in our tests on two lead chalcogenides were about four times the measured ones or more."}, "notes": ["The layers lie in the bc plane.", "A carrier's mass is the harmonic mean over directions.", "The distance to the next band is the least at one k-point, among the states within 0.1 eV of the edge.", "Spin–orbit coupling on its heavy atoms can change the masses markedly.", "Values are capped at 50 mₑ. A heavier mass is only rough, and the interpolation's noise can make it far too light.", "Coordinates of k are in the reciprocal axes of the conventional cell.", "The remaining notes are on the crystal's structure and ground state.", "Without spin–orbit coupling, the gap in r²SCAN+rVV10 of a halide of Tl or Pb is typically about 10% too narrow.", "With spin–orbit coupling a gap in r²SCAN+rVV10 is usually too narrow, so it needn't be nearer the real one than the gap without."], "caution": "The crystal's structure or ground state is in some doubt; see the notes after the results.", "structure": {"cell": {"a": 15.439, "b": 8.04, "c": 9.081, "beta": 99.83}, "sites": [["N", "4e", 0.1817, 0.0046, 0.4656], ["H", "4e", 0.1324, 0.5625, 0.0023], ["H", "4e", 0.1698, 0.1297, 0.4839], ["H", "4e", 0.1775, 0.5103, 0.8516], ["H", "4e", 0.2361, 0.0347, 0.7585], ["H", "4e", 0.3164, 0.6203, 0.8493], ["H", "4e", 0.386, 0.5174, 0.3957], ["H", "4e", 0.4669, 0.6745, 0.9873], ["Pb", "2a", 0, 0, 0], ["C", "4e", 0.2689, 0.5395, 0.0467], ["C", "4e", 0.2865, 0.5119, 0.1995], ["C", "4e", 0.3317, 0.5997, 0.9689], ["C", "4e", 0.3706, 0.5415, 0.2768], ["C", "4e", 0.4161, 0.6297, 0.046], ["C", "4e", 0.4345, 0.5979, 0.1982], ["I", "4e", 0.0394, 0.6712, 0.1977], ["I", "4e", 0.2052, 0.0758, 0.0805], ["Br", "4e", 0.4477, 0.1231, 0.2011]], "relaxed_in": "r²SCAN+rVV10", "starting_structure": "a measured one from the Crystallography Open Database"}, "values": {"electron_mass_mₑ": 0.51, "electron_masses_by_direction_mₑ": {"along b": 0.34, "along c": 0.35, "normal to the bc plane": "over 50"}, "electron_mass_within_layers_mₑ": 0.34, "electron_density_of_states_mass_mₑ": 0.93, "effective_density_of_conduction_states_at_300_K_per_cm3": 2.3e+19, "conduction_bottom_at": "zone-boundary point k = (0.5, 0, 0)", "distance_to_the_next_conduction_band_eV": 0.35, "hole_mass_mₑ": 0.77, "hole_masses_by_direction_mₑ": {"along c": 0.5, "along b": 0.53, "normal to the bc plane": "over 50"}, "hole_mass_within_layers_mₑ": 0.51, "hole_density_of_states_mass_mₑ": 1.2, "effective_density_of_valence_states_at_300_K_per_cm3": 3.1e+19, "valence_top_at": "Γ", "distance_to_the_next_valence_band_eV": 0.29}, "ground_state": {"method": "r²SCAN+rVV10", "program": "dft", "energy_above_hull_meV_per_atom": 166, "magnetic_order": "none"}, "notes_on_the_results": {"notes": ["The conduction band comes within 0.02 eV of its bottom at Γ too.", "Electrons, whose edge lies at the zone-boundary point k = (0.5, 0, 0): 0.34 mₑ along b, 0.35 along c and 7900 normal to the bc plane, with a harmonic mean of 0.51. Within the layers the mass runs from 0.34 mₑ along b to 0.35 along c, with a harmonic mean of 0.34. Their band comes within 0.02 eV of that edge at Γ, where the gap counts as direct. Their density-of-states mass, with all bands and valleys, is 0.93 mₑ. At the edge's own wavevector, the next band lies 0.38 eV higher. Among the states within 0.1 eV of the edge, that vertical distance falls to about 0.35 eV.", "Holes, whose edge lies at Γ: 0.50 mₑ along c, 0.53 along b and 660 normal to the bc plane, with a harmonic mean of 0.77. Within the layers the mass runs from 0.50 mₑ along c to 0.53 along b, with a harmonic mean of 0.51. Their density-of-states mass, with all bands and valleys, is 1.16 mₑ. At the edge's own wavevector, the next band lies 0.40 eV lower. Among the states within 0.1 eV of the edge, that vertical distance falls to about 0.29 eV.", "The remaining notes are on the crystal's structure and ground state.", "The ground state's band edges weren't searched for again with spin–orbit coupling, so its gap with that may be too wide."]}, "run_times": {"this_property": ["r²SCAN+rVV10 single point with band energies, 6 runs (70 atoms, 12 k-points): from 21 s (bands at 21 k-points) to 1.9 min (bands at 320 k-points) on 16 vCPUs (AMD EPYC), summing to 8.0 min.", "BoltzTraP2, band interpolation and Boltzmann transport (70 atoms, 4 bands, 663 irreducible k-points): 15 s on 4 vCPUs (AMD EPYC).", "Together these used 2.1 vCPU-hours."]}}